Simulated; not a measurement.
{"title": "Selective deposition: MoO₂Cl₂ [dichlorodioxomolybdenum] on a layer of the inhibitor SiMe₃(NMe₂) [(dimethylamino)trimethylsilane] on amorphous Si₂N₂O with 1.7 NH₂, 3.4 OH and 3.4 NH per nm²", "layer": {"each_molecule_binds_by": "SiMe₃(NMe₂) + H* → SiC₃H₉* + C₂H₇N", "molecules_in_the_full_cell": 3, "molecules_per_nm2": 2.5, "note": "The layer is taken as given here, whether or not it would form and last at a process's temperature."}, "notation": "A star marks what is bound to the surface, and an inhibitor's group is written as its formula in square brackets.", "series": [{"series": "Selective deposition: MoO₂Cl₂ [dichlorodioxomolybdenum] on a layer of SiMe₃(NMe₂) [(dimethylamino)trimethylsilane] on each surface", "what_changes": "the surface"}, {"series": "Selective deposition: each precursor on a layer of SiMe₃(NMe₂) [(dimethylamino)trimethylsilane] on amorphous Si₂N₂O with 1.7 NH₂, 3.4 OH and 3.4 NH per nm²", "what_changes": "the precursor"}, {"series": "Selective deposition: MoO₂Cl₂ [dichlorodioxomolybdenum] on a layer of each inhibitor on amorphous Si₂N₂O with 1.7 NH₂, 3.4 OH and 3.4 NH per nm²", "what_changes": "the inhibitor"}], "method": {"slab": "The slab was cut from a glass that learned NEP potentials quenched from the melt, and that r²SCAN+rVV10 relaxed to zero stress. Its lower part is held, and the cut bonds there are capped with H. The learned PET-MAD-S 1.6 annealed both the glass and the slab's top, and r²SCAN+rVV10 then chose among several forms. Learned potentials proposed the layer's packing. For this record DFT relaxed all but the 43 held atoms of the slab's 151 (Si₃₈C₉H₄₈N₃₈O₁₈), in a periodic cell of 10.92 by 10.79 Å at 90° (1.18 nm²) that is 30 Å high. Those atoms and that height are the full layer's.", "dft": "Plane-wave PAW DFT, with a cutoff of 540 eV (around which the plane waves fade out), the Γ point alone, Gaussian smearing of 0.01 eV and a dipole correction. Each gas is one molecule in a box, at the same cutoff. Structures were converged on r²SCAN+rVV10's own forces, to 0.05 eV/Å, or at worst 0.1, unless a doubt says otherwise, by our optimiser, in which a learned potential only chooses the next point. Each energy is then a single point with a search for lower electronic states, magnetic ones included. The values in HSE06-D3(BJ), optB88-vdW and rev-vdW-DF2 are such single points on r²SCAN+rVV10's structures, and not those methods' own minima or saddles.", "search": "The structures were proposed by the potential PET-MAD (PET-MAD-S 1.6, learned from r²SCAN without spin), with D3(BJ) added. For binding, the whole precursor was dropped on the layer from up to 32 starts, and the lowest were briefly annealed with the layer. A reaction's own start counts as bound too, unless the potential's way in to it has a hump that would hinder it. A lower start behind such a hump is noted, or listed as a reaction if it binds by over 1.8 eV. Each search's energies count from the lowest, in DFT, of a few forms of the layer alone, among them any lower one that it had itself made. These reactions were searched, unless a note says otherwise: up to three sorts with the face itself, at the roomiest places that the layer leaves, and the likeliest of a few sorts of attack on the inhibitor. For each, the precursor was lowered into the layer from up to 32 starts, held with its bonds half made, and annealed. The lowest structures were climbed to saddles, or scanned along those bonds. Where the top was low, the precursor was also drawn back out by stages, to look for a higher point on its way in. DFT then converged the best path's top and its products, but didn't follow the path between them. A saddle has a negative curvature in DFT along the reacting bonds, and may have soft unstable motions besides. Where none was reached, the top is a structure that springs held, without the springs' energy, which can lie above or below the true saddle. Where the way in has a top too, the values are for the one whose free energy at 500 K is estimated to be higher, and each rate takes whichever is higher by its own method and temperature. A second learned potential also annealed some of the best structures, and its structure is used where DFT found that clearly lower. A lower pose or path, or another reaction altogether, may exist.", "states": "All of these are r²SCAN+rVV10's, unless a key names another method. An atom's number is its place in the cell, and a bonded neighbour is any atom within about 1.3 times the sum of the covalent radii, which at a saddle can be a mere contact. Energies count from the surface before the step, with any arriving gas far away. A slab's gap and edges are those of the whole thin slab at its k-points, surface states and underside included, so they aren't the material's own. The dipole is the whole cell's, and is positive where its positive end is on top. The room above a site is the mean distance to the inhibitors' nearest heavy atom from points 1.5, 3 and 4.5 Å above it, each counted up to 6 Å. Positions are those of the precursor and the atoms that hold it, with the vacuum along +z.", "rates": "Rates are by transition-state theory, from each named method's energies on r²SCAN+rVV10's structures, with a value for each temperature. The spread is the range of the methods' logarithms. rev-vdW-DF2 and optB88-vdW are close kin, so their agreement shows little. Gases are ideal, with their translation, rigid rotation, symmetry number and spin. Calculated vibrations are r²SCAN+rVV10's harmonic ones, of the whole molecule and of the surface's light atoms that it engages. A small imaginary one counts as real, and any under 50 cm⁻¹ is raised to that. Estimated vibrations come from a rule of ours, which turns a gas's rigid motions into soft vibrations and is fitted to calculated ones, so their prefactors are only typical ones. On 919 calculated states, most of them outside that fit, it misses the free energy's thermal part by 12% on average (about 13-fold in a rate at 280 °C), and by far more with bulky ligands, so it's shifted to match a like calculated state where there is one. Every site is taken to cover 0.2 nm², to match the calculated one, to ignore its neighbours and to trap each molecule that strikes it while it's empty. Desorption follows from that by detailed balance. “At once” marks a constant over kT/h, about 10¹³ s⁻¹, where this theory fails and no spread is given. A reaction's rate is how fast an unreacted site is converted for good, if that were its only reaction. A product can fall back until its by-product leaves, or until a further step uses it up, which is assumed to take a second. Only the time that a site spends unreacted is counted, so a rate can exceed that step's. The rate includes the wait for a molecule, so it can't exceed the collisions, and methods that all reach that limit may still differ on the barrier. Tunnelling, other conformers and a weakly bound molecule's free gliding are left out, so the spread isn't the whole error. These are single steps on an ideal face, and not rates of growth."}, "known_errors": ["This method's transition states missed our check against measurements: r²SCAN+rVV10 put 18 of 19, mostly of small molecules on silicon and metals, lower against the gas than experiments do, and was off by 0.38 eV on average (76% of their mean size, or 3.7 decades in a rate at 250 °C), and rev-vdW-DF2 by 0.30 eV (59%). A second check judged r²SCAN+rVV10's mean errors by pass marks that we fixed beforehand. Its measurements are mostly of small molecules, and its desorptions mostly of weakly bound ones, near 200 K. The 55 free-energy barriers to desorption from metals were 22% off, mostly too high, which passes, but is no better than guessing one value for all (rev-vdW-DF2 was 30% off, mostly too low, and misses). Without Au and Ag r²SCAN+rVV10's error is 32%, which would miss. The 31 on bare oxides and graphite were 18% off, which passes (rev-vdW-DF2 was 29% off, and misses). The 20 prefactors of desorption were 1.5 decades off, mostly too high, which only just passes, but is no better than guessing one value for all. The 16 free-energy barriers to a first reaction on metals were 26% off, mostly too low, which misses (rev-vdW-DF2 was 26% off, mostly too low, and misses). The 14 free-energy barriers to a layer's decomposition on metals were 51% off, mostly too high, which misses, and is no better than guessing one value for all (rev-vdW-DF2 was 50% off, and misses). The worst was four times too high, in a perfect layer that left its fragments no free site, and 3 more layers gave no value. The 10 chances that a precursor reacts at a collision were 4.2 decades off, too high in 8, which misses, and is no better than guessing one value for all (rev-vdW-DF2 was 4.0 decades off, too high in 8, and misses). About half of those references are our estimates from the dose that saturates a face, whereas the calculation is for its best site. The 12 chances that H₂ or CH₄ reacts at a collision with a metal were 1.6 decades off, too high in 12, which passes (rev-vdW-DF2 was 1.0 decades off, too high in 10, and passes). The 43 full layers' densities were 27% off, which misses. On metals the outcome was right for 42 of 43 molecules that react on heating, and 18 of 27 that leave whole, which misses. Another 5 of its slowest cases hadn't ended. No rate was checked for a precursor of Mo, Ru or Hf, on a native oxide, or for any precursor on a layer.", "The layer is one packing in a small periodic cell, on an ideal slab, and a missing molecule repeats in every cell. A real layer has a range of gaps, and boundaries and dirt, and can spread aside to make room. A co-reactant can also change it, as by hydrolysing a silane's remaining ligands. So these numbers don't say whether a real film grows. No barrier in a layer has been checked against a measurement.", "Forty cases on layers were searched again, from another seed and with twice the effort. In r²SCAN+rVV10, 76 bound states moved by 0.06 eV on average (5% of the binding), and three were lower by 0.2 to 0.9 eV. 126 reactions' tops moved by 0.15 eV (13% of their mean distance from the gas's level): 12 were lower by 0.2 to 1.3 eV, and 14 higher by 0.2 to 1.0. So the fastest rate at 250 °C moved over a hundredfold on 17 of 75 faces. Both searches share their potentials and their rules for sites, and can miss the same path.", "Outside the rates, energies are electronic ones, extrapolated to no smearing, with no zero-point, thermal or entropy terms and no spin–orbit coupling. They hold for this slab and coverage, and the slab's size wasn't varied for this case.", "These are calculated steps on ideal slabs, and no forecast of whether or where a film grows, even where the methods agree. A rule that we built on such steps called 22 of 50 published cases of selective deposition rightly (44%), where always saying “no selectivity” gets 25.", "The Si₂N₂O slab isn't in its lowest form. The values here count from the slab as it was prepared, unless they say otherwise."], "doubts": ["This is one patch of 1.2 nm² of one glass, whose sites differ from each other and from other patches'. Its top has tetrahedra that share an edge, which may be unusually reactive."], "on_the_full_layer": {"the_layer_alone": {"room_above_the_roomiest_site_Å": 3.2, "gap_eV": {"r²SCAN+rVV10": 4.32, "HSE06-D3(BJ)": 4.91}, "band_edges_from_the_vacuum_eV": {"r²SCAN+rVV10": {"highest_filled": -4.98, "lowest_empty": -0.66}, "HSE06-D3(BJ)": {"highest_filled": -5.62, "lowest_empty": -0.7}}, "dipole_e_Å": 0.29}, "binding": {"value": {"quantity": "adsorption energy of the whole precursor, which is negative where it binds", "eV": {"r²SCAN+rVV10": -0.47, "HSE06-D3(BJ)": -0.56, "optB88-vdW": -0.55, "rev-vdW-DF2": -0.37}, "agreement": "The slab's 4 methods with dispersion agree on the sign, and span 0.19 eV, or 40% of r²SCAN+rVV10's value."}, "held_by": "hydrogen bonding of its O to the face's H", "shortest_distances_Å": {"its O to the face's H": 2.2}, "height_of_its_Mo_above_the_undisturbed_layer's_highest_heavy_atom_Å": 1.3, "bader_charge_of_the_bound_molecule_e": -0.02}, "reactions": [{"sort": "exchange of its Cl with the face's O–H", "equation": "O–H* + MoO₂Cl₂ → O–MoO₂Cl* + HCl"}, {"sort": "an attack across the Si–O bond that anchors the inhibitor", "equation": "O–[C₃H₉Si]* + MoO₂Cl₂ → O–MoOCl₂(O[C₃H₉Si])*", "outcome": "DFT converged a saddle, which in the learned potential leads from the whole precursor to the products. On the way in between the inhibitors, the potential found no hump that lay above both its own top of the reaction and a level 1.1 eV under the gas.", "values": [{"quantity": "energy of the saddle, from the layer and the gas apart", "eV": {"r²SCAN+rVV10": 1.29, "HSE06-D3(BJ)": 1.32, "optB88-vdW": 1.26, "rev-vdW-DF2": 1.45}, "agreement": "The slab's 4 methods with dispersion agree on the sign, and span 0.19 eV, or 15% of r²SCAN+rVV10's value."}, {"quantity": "barrier, from the bound precursor to the saddle", "eV": {"r²SCAN+rVV10": 1.75, "HSE06-D3(BJ)": 1.88, "optB88-vdW": 1.8, "rev-vdW-DF2": 1.82}, "agreement": "The slab's 4 methods with dispersion span 0.13 eV, or 7% of r²SCAN+rVV10's value."}, {"quantity": "reaction energy with all the products on the surface, from the layer and the gas apart", "eV": {"r²SCAN+rVV10": -0.26, "HSE06-D3(BJ)": -0.26, "optB88-vdW": -0.26, "rev-vdW-DF2": -0.05}, "agreement": "The slab's 4 methods with dispersion agree on the sign, and span 0.21 eV, or 81% of r²SCAN+rVV10's value."}], "states": [{"state": "the reaction's top", "energy_eV": 1.29, "lengths_Å": {"Si139–O153": 1.87, "Mo152–O109": 2.12, "Si139–O109": 2.12}, "height_of_its_Mo_above_the_undisturbed_layer's_highest_heavy_atom_Å": -1.0, "bonded_neighbours_Å": {"O109": "Si82 1.67, Si139 2.12, Mo152 2.12", "Si139": "O153 1.87, O109 2.12, C140 1.87, C148 1.88, C144 1.88", "Mo152": "O154 1.67, O153 1.78, O109 2.12, Cl155 2.25, Cl156 2.28", "O153": "Mo152 1.78, Si139 1.87"}, "bader_charges_e": {"O109": -1.5, "Si139": 3.0, "Mo152": 2.55, "O153": -1.11}, "gap_eV": {"r²SCAN+rVV10": 0.2, "HSE06-D3(BJ)": 1.08}, "dipole_e_Å": 0.05}, {"state": "the products on the surface", "energy_eV": -0.26, "lengths_Å": {"Si139–O153": 1.7, "Mo152–O109": 1.89, "Si139–O109": 3.9}, "height_of_its_Mo_above_the_undisturbed_layer's_highest_heavy_atom_Å": -0.8, "bonded_neighbours_Å": {"O109": "Si82 1.67, Mo152 1.89", "Si139": "O153 1.70, C148 1.85, C144 1.86, C140 1.87", "Mo152": "O154 1.66, O153 1.84, O109 1.89, Cl156 2.33, Cl155 2.37", "O153": "Si139 1.70, Mo152 1.84"}, "bader_charges_e": {"O109": -1.33, "Si139": 3.02, "Mo152": 2.62, "O153": -1.25}, "gap_eV": {"r²SCAN+rVV10": 0.66, "HSE06-D3(BJ)": 1.57}, "dipole_e_Å": 0.01}]}], "rates": {"celsius": [250, 400, 550], "gas_pressure_Pa": 10, "log10_collisions_with_a_site_per_second": [4.2, 4.2, 4.1], "the_whole_molecule": {"vibrations": "estimated", "entropy_of_adsorption_J_per_mol_K_at_400_C_and_1_bar": -163, "desorption": {"log10_rate_constant_per_second": {"r²SCAN+rVV10": ["at once", "at once", "at once"], "rev-vdW-DF2": ["at once", "at once", "at once"], "optB88-vdW": [12.5, "at once", "at once"], "HSE06-D3(BJ)": [12.4, "at once", "at once"]}}, "log10_share_of_sites_taken_if_it_did_not_react": {"r²SCAN+rVV10": [-9.1, -9.9, -10.3], "rev-vdW-DF2": [-10.0, -10.6, -10.9], "optB88-vdW": [-8.3, -9.3, -9.8], "HSE06-D3(BJ)": [-8.2, -9.2, -9.8], "spread": [1.8, 1.4, 1.1]}}, "reactions": [{"equation": "O–H* + MoO₂Cl₂ → O–MoO₂Cl* + HCl"}, {"equation": "O–[C₃H₉Si]* + MoO₂Cl₂ → O–MoOCl₂(O[C₃H₉Si])*, where the inhibitor's group is in square brackets", "note": "By r²SCAN+rVV10 at 400 °C its product mostly falls back, so its rate rests on the assumed further step, and would be higher if that is quicker.", "vibrations": "estimated", "over_its_transition_state_from_the_bound_molecule": {"log10_prefactor_per_second_at_400_C": 11.1, "log10_rate_constant_per_second": {"r²SCAN+rVV10": [-5.0, -1.5, 0.8], "rev-vdW-DF2": [-5.7, -2.0, 0.4], "optB88-vdW": [-5.5, -1.9, 0.5], "HSE06-D3(BJ)": [-6.3, -2.4, 0.1], "spread": [1.3, 0.9, 0.7]}}, "log10_rate_per_site_per_second_if_it_were_the_only_reaction": {"r²SCAN+rVV10": [-14.1, -12.6, -12.9], "rev-vdW-DF2": [-15.7, -14.1, -14.2], "optB88-vdW": [-13.9, -12.6, -12.9], "HSE06-D3(BJ)": [-14.4, -12.6, -12.9], "spread": [1.8, 1.5, 1.3]}}]}}, "on_the_layer_with_one_molecule_missing": {"doubts": ["Some of these results are doubtful; see the notes after them."], "the_layer_alone": {"room_above_the_roomiest_site_Å": 4.0, "gap_eV": {"r²SCAN+rVV10": 4.28, "HSE06-D3(BJ)": 4.9}, "band_edges_from_the_vacuum_eV": {"r²SCAN+rVV10": {"highest_filled": -5.01, "lowest_empty": -0.72}, "HSE06-D3(BJ)": {"highest_filled": -5.65, "lowest_empty": -0.74}}, "dipole_e_Å": 0.28}, "binding": {"value": {"quantity": "adsorption energy of the whole precursor, which is negative where it binds", "eV": {"r²SCAN+rVV10": -1.17, "HSE06-D3(BJ)": -1.27, "optB88-vdW": -1.14, "rev-vdW-DF2": -0.89}, "agreement": "The slab's 4 methods with dispersion agree on the sign, and span 0.38 eV, or 32% of r²SCAN+rVV10's value."}, "held_by": "bonding of its Mo to the face's N, bonding of its Mo to the face's O and hydrogen bonding of its O to the face's H", "shortest_distances_Å": {"its O to the face's H": 2.12, "its Mo to the face's O": 2.48, "its Mo to the face's N": 2.28}, "height_of_its_Mo_above_the_undisturbed_layer's_highest_heavy_atom_Å": -2.1, "bader_charge_of_the_bound_molecule_e": -0.26}, "reactions": [{"sort": "exchange of its Cl with the face's O–H", "equation": "O–H* + MoO₂Cl₂ → O–MoO₂Cl* + HCl", "outcome": "DFT converged a saddle, which in the learned potential leads from the whole precursor to the products. On the way in between the inhibitors, the potential found no hump that lay above both its own top of the reaction and a level 1.1 eV under the gas.", "values": [{"quantity": "energy of the saddle, from the layer and the gas apart", "eV": {"r²SCAN+rVV10": -0.65, "HSE06-D3(BJ)": -0.74, "optB88-vdW": -0.67, "rev-vdW-DF2": -0.47}, "agreement": "The slab's 4 methods with dispersion agree on the sign, and span 0.27 eV, or 42% of r²SCAN+rVV10's value."}, {"quantity": "barrier, from the bound precursor to the saddle", "eV": {"r²SCAN+rVV10": 0.52, "HSE06-D3(BJ)": 0.52, "optB88-vdW": 0.47, "rev-vdW-DF2": 0.42}, "agreement": "The slab's 4 methods with dispersion span 0.10 eV, or 19% of r²SCAN+rVV10's value."}, {"quantity": "reaction energy with its last product in the gas, from the layer and the gas apart", "eV": {"r²SCAN+rVV10": -0.36, "HSE06-D3(BJ)": -0.55, "optB88-vdW": -0.39, "rev-vdW-DF2": -0.23}, "agreement": "The slab's 4 methods with dispersion agree on the sign, and span 0.32 eV, or 89% of r²SCAN+rVV10's value."}], "states": [{"state": "the reaction's top", "energy_eV": -0.65, "lengths_Å": {"Mo140–O104": 2.11, "O104–H105": 1.22, "Mo140–Cl144": 2.42, "H105–Cl144": 2.66, "H105–N106": 1.33}, "height_of_its_Mo_above_the_undisturbed_layer's_highest_heavy_atom_Å": -1.4, "bonded_neighbours_Å": {"O104": "H105 1.22, Si75 1.68, Mo140 2.11", "H105": "O104 1.22, N106 1.33", "N106": "H107 1.02, H108 1.02, H105 1.33, Si76 1.77", "Mo140": "O142 1.68, O141 1.70, O104 2.11, Cl143 2.32, Cl144 2.42", "Cl144": "Mo140 2.42"}, "bader_charges_e": {"O104": -1.44, "H105": 0.58, "N106": -1.51, "Mo140": 2.57, "Cl144": -0.62}, "gap_eV": {"r²SCAN+rVV10": 1.88, "HSE06-D3(BJ)": 2.89}, "dipole_e_Å": -0.44}, {"state": "the surface without what leaves", "energy_eV": -0.36, "lengths_Å": {"Mo140–O104": 1.93}, "height_of_its_Mo_above_the_undisturbed_layer's_highest_heavy_atom_Å": -2.2, "bonded_neighbours_Å": {"O104": "Si75 1.65, Mo140 1.93", "N106": "H108 1.01, H107 1.01, Si76 1.68", "Mo140": "O141 1.70, O142 1.70, O104 1.93, Cl143 2.29, N79 2.37"}, "bader_charges_e": {"O104": -1.38, "N106": -1.61, "Mo140": 2.59}, "gap_eV": {"r²SCAN+rVV10": 1.81, "HSE06-D3(BJ)": 2.8}, "dipole_e_Å": -0.17}], "positions_Å": {"the reaction's top": "Si75 6.33 8.00 14.69; Si76 7.69 5.10 14.95; O104 6.95 8.01 16.26; H105 7.59 6.99 16.46; N106 8.18 5.80 16.50; H107 7.88 5.36 17.37; H108 9.19 5.96 16.58; Mo140 5.80 8.77 17.86; O141 5.46 10.12 16.88; O142 4.42 7.80 17.80; Cl143 5.51 9.94 19.84; Cl144 7.36 7.39 19.08"}, "notes_on_the_results": {"doubts": ["In the learned potential its products didn't keep the equation's bonds while they lay together on the surface, so only their energy apart is given."]}}, {"sort": "an attack across the Si–O bond that anchors the inhibitor", "equation": "O–[C₃H₉Si]* + MoO₂Cl₂ → O–MoOCl₂(O[C₃H₉Si])*", "outcome": "DFT converged a saddle. On the way in between the inhibitors, the potential found no hump that lay above both its own top of the reaction and a level 1.1 eV under the gas.", "doubts": ["Some of these results are doubtful; see the notes after them."], "values": [{"quantity": "energy of the saddle, from the layer and the gas apart", "eV": {"r²SCAN+rVV10": 1.03, "HSE06-D3(BJ)": 1.04, "optB88-vdW": 1.05, "rev-vdW-DF2": 1.24}, "agreement": "The slab's 4 methods with dispersion agree on the sign, and span 0.21 eV, or 20% of r²SCAN+rVV10's value."}, {"quantity": "barrier, from the bound precursor to the saddle", "eV": {"r²SCAN+rVV10": 2.2, "HSE06-D3(BJ)": 2.31, "optB88-vdW": 2.19, "rev-vdW-DF2": 2.13}, "agreement": "The slab's 4 methods with dispersion span 0.18 eV, or 8% of r²SCAN+rVV10's value."}, {"quantity": "reaction energy with all the products on the surface, from the layer and the gas apart", "eV": {"r²SCAN+rVV10": -0.37, "HSE06-D3(BJ)": -0.43, "optB88-vdW": -0.36, "rev-vdW-DF2": -0.2}, "agreement": "The slab's 4 methods with dispersion agree on the sign, and span 0.23 eV, or 62% of r²SCAN+rVV10's value."}], "notes": ["HSE06-D3(BJ)'s values are less sure, since the program warned of the reaction's top (dispersion reference change)."], "states": [{"state": "the reaction's top", "energy_eV": 1.03, "lengths_Å": {"Si114–O141": 1.86, "Mo140–O109": 2.18, "Si114–O109": 2.22}, "height_of_its_Mo_above_the_undisturbed_layer's_highest_heavy_atom_Å": -1.6, "bonded_neighbours_Å": {"O109": "Si80 1.63, Si114 2.22, Mo140 2.18", "Si114": "O141 1.86, O109 2.22, C119 1.86, C123 1.87, C115 1.87", "Mo140": "O142 1.69, O141 1.75, O102 2.13, O109 2.18, Cl143 2.27, Cl144 2.47", "O141": "Mo140 1.75, Si114 1.86"}, "bader_charges_e": {"O109": -1.52, "Si114": 3.0, "Mo140": 2.66, "O141": -1.06}, "gap_eV": {"r²SCAN+rVV10": 0.73, "HSE06-D3(BJ)": 1.65}, "dipole_e_Å": -0.13}, {"state": "the products on the surface", "energy_eV": -0.37, "lengths_Å": {"Si114–O141": 1.7, "Mo140–O109": 1.9, "Si114–O109": 3.57}, "height_of_its_Mo_above_the_undisturbed_layer's_highest_heavy_atom_Å": -1.5, "bonded_neighbours_Å": {"O109": "Si80 1.64, Mo140 1.90", "Si114": "O141 1.70, C119 1.85, C123 1.86, C115 1.86", "Mo140": "O142 1.68, O141 1.81, O109 1.90, O102 2.29, Cl143 2.36, Cl144 2.46", "O141": "Si114 1.70, Mo140 1.81"}, "bader_charges_e": {"O109": -1.34, "Si114": 3.03, "Mo140": 2.72, "O141": -1.25}, "gap_eV": {"r²SCAN+rVV10": 0.77, "HSE06-D3(BJ)": 1.7}, "dipole_e_Å": 0.16}], "notes_on_the_results": {"doubts": ["Its saddle wasn't followed down to the reactants and the products."]}}], "rates": {"celsius": [250, 400, 550], "gas_pressure_Pa": 10, "log10_collisions_with_a_site_per_second": [4.2, 4.2, 4.1], "the_whole_molecule": {"vibrations": "estimated", "entropy_of_adsorption_J_per_mol_K_at_400_C_and_1_bar": -208, "desorption": {"log10_prefactor_per_second_at_400_C": 18.8, "arrhenius_activation_energy_eV_at_400_C": {"r²SCAN+rVV10": 1.13, "rev-vdW-DF2": 0.85, "optB88-vdW": 1.1, "HSE06-D3(BJ)": 1.23}, "log10_rate_constant_per_second": {"r²SCAN+rVV10": [7.9, 10.3, 11.9], "rev-vdW-DF2": [10.6, 12.5, "at once"], "optB88-vdW": [8.2, 10.6, 12.1], "HSE06-D3(BJ)": [7.0, 9.6, 11.3], "spread": [3.6, 2.9, null]}}, "log10_share_of_sites_taken_if_it_did_not_react": {"r²SCAN+rVV10": [-3.7, -6.2, -7.8], "rev-vdW-DF2": [-6.4, -8.3, -9.5], "optB88-vdW": [-4.0, -6.4, -8.0], "HSE06-D3(BJ)": [-2.7, -5.5, -7.2], "spread": [3.7, 2.8, 2.3]}}, "reactions": [{"equation": "O–H* + MoO₂Cl₂ → O–MoO₂Cl* + HCl", "vibrations": "calculated and estimated", "over_its_transition_state_from_the_bound_molecule": {"log10_prefactor_per_second_at_400_C": 13.2, "arrhenius_activation_energy_eV_at_400_C": {"r²SCAN+rVV10": 0.53, "rev-vdW-DF2": 0.43, "optB88-vdW": 0.47, "HSE06-D3(BJ)": 0.53}, "log10_rate_constant_per_second": {"r²SCAN+rVV10": [8.2, 9.3, 10.0], "rev-vdW-DF2": [9.1, 10.0, 10.6], "optB88-vdW": [8.7, 9.7, 10.4], "HSE06-D3(BJ)": [8.2, 9.3, 10.0], "spread": [0.9, 0.7, 0.6]}}, "log10_chance_that_a_colliding_molecule_reacts_before_it_leaves": {"r²SCAN+rVV10": [-0.2, -1.1, -1.9], "rev-vdW-DF2": [-1.5, -2.4, -3.0], "optB88-vdW": [-0.1, -0.9, -1.7], "HSE06-D3(BJ)": [0.0, -0.5, -1.3], "spread": [1.5, 1.9, 1.7]}, "log10_rate_per_site_per_second_if_it_were_the_only_reaction": {"r²SCAN+rVV10": [4.0, 3.0, 2.2], "rev-vdW-DF2": [2.7, 1.7, 1.1], "optB88-vdW": [4.1, 3.2, 2.4], "HSE06-D3(BJ)": [4.2, 3.7, 2.8], "spread": [1.5, 2.0, 1.7]}}, {"equation": "O–[C₃H₉Si]* + MoO₂Cl₂ → O–MoOCl₂(O[C₃H₉Si])*, where the inhibitor's group is in square brackets", "note": "By r²SCAN+rVV10 at 400 °C its product mostly falls back, so its rate rests on the assumed further step, and would be higher if that is quicker.", "vibrations": "estimated", "over_its_transition_state_from_the_bound_molecule": {"log10_prefactor_per_second_at_400_C": 13.2, "log10_rate_constant_per_second": {"r²SCAN+rVV10": [-8.6, -3.7, -0.6], "rev-vdW-DF2": [-7.8, -3.1, -0.2], "optB88-vdW": [-8.4, -3.6, -0.5], "HSE06-D3(BJ)": [-9.6, -4.5, -1.3], "spread": [1.8, 1.4, 1.1]}}, "log10_rate_per_site_per_second_if_it_were_the_only_reaction": {"r²SCAN+rVV10": [-12.3, -12.2, -12.6], "rev-vdW-DF2": [-14.2, -13.5, -13.7], "optB88-vdW": [-12.5, -12.2, -12.7], "HSE06-D3(BJ)": [-12.4, -11.8, -12.3], "spread": [1.9, 1.7, 1.4]}}]}, "notes_on_the_results": {"doubts": ["D3's coefficients for Mo switch near these structures, by a step of about 0.11 eV for each such atom, so HSE06-D3(BJ)'s values are less sure."]}}, "run_times": ["annealing of the layer with the learned potential PET-MAD and D3(BJ), 2 runs (139 to 151 atoms): 386 to 446 s each on 16 vCPUs (AMD EPYC).", "search for the precursor's poses on the layer with the learned potential PET-MAD and D3(BJ), 2 runs (144 to 156 atoms): 922 to 1,069 s each on 16 vCPUs (AMD EPYC).", "search for the precursor's reaction in the layer with the learned potential PET-MAD and D3(BJ), 4 runs (144 to 156 atoms): 2,798 to 3,490 s each on 16 vCPUs (AMD EPYC, Intel Xeon).", "r²SCAN+rVV10 relaxation of a molecule in the DFT code, with the learned potential PET-MAD choosing the steps, 2 runs (2 to 5 atoms): 15 to 22 s each on 8 vCPUs (AMD EPYC).", "r²SCAN+rVV10 single point of a molecule in the DFT code, with a search for lower electronic states, 2 runs (2 to 5 atoms): 16 to 33 s each on 8 vCPUs (AMD EPYC).", "r²SCAN+rVV10 relaxation, with the learned potential PET-MAD choosing the steps, 17 runs (139 to 156 atoms): 28 to 328 s each on 16 vCPUs (AMD EPYC, Intel Xeon).", "anneals by molecular dynamics, and relaxations with a learned potential, and not DFT, 8 runs (144 to 156 atoms): 127 to 207 s each on one shared H100.", "r²SCAN+rVV10 single point, with a search for lower electronic states, 14 runs (139 to 156 atoms): 52 to 328 s each on 16 vCPUs (AMD EPYC, Intel Xeon).", "r²SCAN+rVV10 search for a saddle in the DFT code, with the learned potential PET-MAD choosing the steps, 5 runs (144 to 156 atoms): 58 to 1,436 s each on 16 vCPUs (AMD EPYC, Intel Xeon).", "rev-vdW-DF2 single point, with a search for lower electronic states, 3 runs (139 to 151 atoms): 61 to 106 s each on 16 vCPUs (AMD EPYC, Intel Xeon).", "optB88-vdW single point, with a search for lower electronic states, 3 runs (139 to 151 atoms): 61 to 415 s each on 16 vCPUs (AMD EPYC, Intel Xeon).", "HSE06-D3(BJ) single point, with a search for lower electronic states, 3 runs (139 to 151 atoms): 186 to 568 s each on 16 vCPUs (AMD EPYC, Intel Xeon).", "rev-vdW-DF2 single point of a molecule in the DFT code, with a search for lower electronic states, 2 runs (2 to 5 atoms): 15 to 16 s each on 8 vCPUs (AMD EPYC).", "optB88-vdW single point of a molecule in the DFT code, with a search for lower electronic states, 2 runs (2 to 5 atoms): 11 to 15 s each on 8 vCPUs (AMD EPYC).", "HSE06-D3(BJ) single point of a molecule in the DFT code, with a search for lower electronic states, 2 runs (2 to 5 atoms): 14 to 23 s each on 8 vCPUs (AMD EPYC).", "rev-vdW-DF2 single points on 6 structures in the DFT code, with a search for lower electronic states (156 atoms): 735 s on 16 vCPUs (Intel Xeon).", "optB88-vdW single points on 6 structures in the DFT code, with a search for lower electronic states (156 atoms): 270 s on 16 vCPUs (AMD EPYC).", "HSE06-D3(BJ) single points on 6 structures in the DFT code, with a search for lower electronic states (156 atoms): 2,682 s on 16 vCPUs (Intel Xeon).", "r²SCAN+rVV10 force constants by finite differences in the DFT code, 4 runs (139 to 156 atoms): 413 to 1,473 s each on 16 vCPUs (AMD EPYC, Intel Xeon).", "r²SCAN+rVV10 force constants by finite differences in the DFT code (5 atoms): 143 s on 8 vCPUs (AMD EPYC).", "rev-vdW-DF2 single points on 5 structures in the DFT code, with a search for lower electronic states (144 atoms): 211 s on 16 vCPUs (AMD EPYC).", "optB88-vdW single points on 5 structures in the DFT code, with a search for lower electronic states (144 atoms): 554 s on 16 vCPUs (Intel Xeon).", "HSE06-D3(BJ) single points on 5 structures in the DFT code, with a search for lower electronic states (144 atoms): 1,221 s on 16 vCPUs (Intel Xeon)."]}